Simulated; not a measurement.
{"formula": "K3Li2GaF9", "space_group": "P-3m1", "property": "band gap", "method": {"name": "HSE06, without phonons or spin–orbit coupling", "program": "The DFT code, with its own PAW data", "known_error": "We have no test on such magnets, and in our tests on 44 magnetic insulators of 3d metals HSE06 missed the measured gap by 0.7 eV on average."}, "notes": ["The remaining notes are on the crystal's structure and ground state.", "r²SCAN can give a metal moments that are too large, or that the real one lacks, and can choose the wrong order."], "caution": "The crystal's structure or ground state is in some doubt; see the notes after the results.", "values": {"band_gap_eV": 0.23, "gap_type": null, "least_direct_gap_eV": null, "sizes_of_the_largest_moments_within_atomic_spheres_μB": {"F": 0.34}}, "structure": {"cell": {"a": 5.533, "c": 7.03}, "sites": [["K", "1a", 0, 0, 0], ["K", "2d", "1/3", "2/3", 0.3252], ["Li", "2d", "1/3", "2/3", 0.8138], ["Ga", "1b", 0, 0, 0.5], ["F", "3e", 0.5, 0, 0], ["F", "6i", 0.1609, 0.8391, 0.6562]], "relaxed_in": "r²SCAN", "starting_structure": "a calculated one from the Alexandria database"}, "ground_state": {"method": "r²SCAN", "program": "dft", "energy_above_hull_meV_per_atom": 30, "band_gap_eV": 0.0, "magnetic_order": "ferromagnetic", "kind_of_order_is_decided_in_this_method": false}, "notes_on_the_results": {"notes": ["By itself the majority spin has a gap of 9.49 eV, and the minority spin one of 0.23.", "The band edges were sought over the whole zone, but the least direct gap wasn't.", "HSE06's state is the lowest that the DFT code found in a search among other orbitals, spin states and valences, in the ground state's cell and magnetic order.", "It lies 1.2 meV per atom below the state that HSE06 reaches without a search, which has no gap.", "So the result hangs on a very small difference in energy.", "Its orbitals appear to be complex ones, which carry currents even without spin–orbit coupling, since the DFT code gave up the symmetry between k and −k for them.", "Exact exchange can favour those in a structure that is held symmetric, whereas a distortion might favour real orbitals, with another gap.", "The search can miss a lower state, and doesn't try orders of the charges or orbitals that need a larger cell.", "The gap is from a k-mesh of 100 points, and changes by under 1% on one of 294.", "The remaining notes are on the crystal's structure and ground state.", "The magnetic order is undecided, since the lowest states are too close to rank with confidence.", "The ground state's Fermi level lies about 0.2 eV below a gap of about 7.5 eV, with 1 hole between them for every 15 atoms. The crystal's carriers and moments are those of holes in its anions' p bands. A functional without exact exchange spreads such holes too far, and so can a hybrid on the same symmetric structure. A real crystal would probably trap them, on single anions or in bonds between two, and not be a magnetic metal."]}, "run_times": {"this_property": ["HSE06 single point (15 atoms, 100 k-points, spin-polarised): 60 s on 16 vCPUs (Intel Xeon).", "HSE06 search for a lower state of the electrons (15 atoms, 100 k-points, spin-polarised): 13 min on 16 vCPUs (Intel Xeon).", "HSE06 single point with a search for the band edges (15 atoms, 100 k-points, spin-polarised): 3.9 min on 16 vCPUs (Intel Xeon).", "HSE06 single point with a search for the band edges, on a denser k-mesh (15 atoms, 294 k-points, spin-polarised): 6.1 min on 16 vCPUs (Intel Xeon).", "Together these used 6.3 vCPU-hours."]}}